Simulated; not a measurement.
{"formula": "ScV2Ni9", "space_group": "P4/mmm", "property": "altermagnetism and spin splitting", "method": {"name": "r²SCAN", "program": "dft", "known_error": "Its classing of a given order agreed with a second analysis for all 137 antiferromagnets in our tests, so it is as sure as the calculated order and structure."}, "notes": ["The remaining notes are on the crystal's structure and ground state.", "r²SCAN can give a metal moments that are too large, or that the real one lacks, and can choose the wrong order."], "caution": "The crystal's structure or ground state is in some doubt; see the notes after the results.", "values": {"is_altermagnet": false, "largest_spin_moment_within_a_sphere_μB": 0.73}, "structure": {"cell": {"a": 3.566, "c": 10.742}, "sites": [["Sc", "1a", 0, 0, 0], ["V", "2g", 0, 0, 0.3351], ["Ni", "1c", 0.5, 0.5, 0], ["Ni", "2e", 0, 0.5, 0.5], ["Ni", "2h", 0.5, 0.5, 0.3394], ["Ni", "4i", 0, 0.5, 0.1795]], "relaxed_in": "r²SCAN", "starting_structure": "a calculated one from the Alexandria database"}, "ground_state": {"method": "r²SCAN", "program": "dft", "energy_above_hull_meV_per_atom": 34, "magnetic_order": "antiferromagnetic", "kind_of_order_is_decided_in_this_method": false}, "notes_on_the_results": {"notes": ["In the calculated order, spins are opposed in all of the V–V pairs at 3.54 Å and in all at 3.57 Å. The real crystal's pattern can be another.", "It isn't an altermagnet, since a translation takes one spin's atoms to the other's, which makes the two spins' bands the same at every k-point. None of the orders that were searched is one.", "The remaining notes are on the crystal's structure and ground state.", "The magnetic order is undecided, since the lowest states are too close to rank with confidence."]}}